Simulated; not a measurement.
{"fragment": "Mo(PhEt)2", "formula": "MoC16H20", "covered_by": "O*, 13 in the cell, or 7.8 a nm²", "abbreviations": {"PhEt": "ethylbenzene, C8H10"}, "face": "Mo(321)", "about": "Part of a network of reactions for the thermal atomic layer deposition of Mo on itself. The slab was cut from the crystal at rev-vdW-DF2's lattice (a = 3.149 Å), and is 8.2 Å thick, with its lowest 45% of atoms held. It has narrow (110) terraces, between close-packed steps. In rev-vdW-DF2's tests of this slab with Cl, CO and an adatom, a finer k-mesh than the energies' moved an energy of adsorption by up to 0.02 eV (0.9%), a wider cell (where the site was the same) by 0.010 eV (0.5%), and more held layers by 0.007 eV (0.4%), where the percentages are of those energies' mean size.", "method": "Plane-wave PAW DFT in our DFT code. rev-vdW-DF2 made the structures and vibrations, from starts that learned potentials proposed, and r²SCAN+rVV10, optB88-vdW and RPBE are single points on those structures. optB88-vdW is close kin to rev-vdW-DF2, so their agreement shows little. RPBE has no dispersion, so it binds large fragments too weakly, to the slab and to each other. A star marks what is adsorbed. Energies are electronic, with no zero-point energy unless they say so. PET-MAD ran with D3 dispersion. The slab is Mo99, with its lowest 45 atoms held, in a cell of 1.67 nm² by 27.5 Å, with a dipole correction. Its k-mesh is 2×2 shifted for structures and 2×2 shifted for energies, which are extrapolated from a Gaussian smearing of 0.2 eV. Each energy had a search for lower electronic states. rev-vdW-DF2's also tested for a magnet, and the other methods have spin only where it found one. In a bond or a structure the slab's atoms are marked (s) and the layer's (l), and z is from the slab's highest atom under the layer alone. Atoms count as bonded within 1.22 times the sum of their covalent radii plus 0.1 Å, and hollows of different stacking aren't told apart. Wavenumbers are with the slab held still, so by the reduced mass the stretch of a bond to one of its atoms is too low, by up to about half where that atom is much the lighter. The layer is held still too, so the stretch of a heavy atom's bond to one of its light atoms can be several times too low. The layer's copies are spectators, and whatever the equation names is added to them. Every structure has that same count, which stay whole on the slab but are arranged anew, and its energy is taken against the layer alone, as its own search arranged it, which needn't be the lowest way. What is added can squeeze the spectators into the rest of a small cell, which can cost more than on a wide face at this coverage. Only a metal atom that is added, bare or in a complex, may bond to spectators, and not if one of its ligands is their like. Any other bond to one counts as another species, and so as another step. Whether such a layer would form, or last at a process's temperature, isn't tested here.", "the_layer_alone_in_rev-vdW-DF2": {"copies_by_their_bonds": {"O to 3 Mo": 13}}, "known_errors": ["Against 9 binding energies of H, O and small molecules on Ru, Rh and Ir, derived from measurements, the mean absolute error was 0.33 eV (29% of the mean size) in rev-vdW-DF2, 0.49 (43%) in r²SCAN+rVV10, 0.33 (29%) in optB88-vdW and 0.29 (25%) in RPBE. In rev-vdW-DF2, all of them were too strong. RPBE's error is mostly that of NH₃ and two alkanes, which it binds too weakly or not at all. In rev-vdW-DF2, 7 differences between them of over 0.2 eV (0.61 on average) were 25% off, and 100% had the right sign. So rev-vdW-DF2 missed our pass mark (0.2 eV and 25%, with differences under 50% off and 85% right in sign). Trends between faces are barely tested. No measured case had a halogen, a precursor or a large ligand, or was on Mo or a compound.", "In all 26 whole reactions that were checked against tabulated enthalpies (of metal halides, carbonyls and RuO₄), all four methods put the way from the gaseous precursor to the film too far uphill, by a mean 1.6 to 1.9 eV a molecule (47% to 57% of the mean size). Their spread doesn't show this error, and how it's shared among the steps is unknown.", "That check is of clean faces. Among spectators only two values were checked, water's binding among O on Ru and CO's barrier to burning among O on Rh (with 0.44 of a layer, against the measured 0.5), and the mean absolute error was 0.18 eV (20% of the mean size) in rev-vdW-DF2, 0.33 (37%) in r²SCAN+rVV10, 0.18 (21%) in optB88-vdW and 0.27 (30%) in RPBE. These are too few for a pass.", "A lower arrangement may exist. A fragment that is no step's reactant has seldom had such a start.", "Of 161 random states and tops on covered faces, a search twice as long from another seed found one lower by over 0.1 eV for 29 (18%), by 1.12 eV at most, and only a higher one for 25. It found one for 1 of the 2 that had none.", "In 14 random cases with no spin in the narrower cells, VASP's r²SCAN+rVV10 gave the saddles' heights over their two ends within 0.008 eV of this program's on average (1.0% of their mean size), and 0.04 eV at worst."], "search": "The learned potential PET-MAD relaxed 56 starts, and then 48 changes to the lowest. The starts brought the free molecule down onto the layer or into a hole in it, or took its poses from the clean face, so a lower form may lie behind a barrier. Some were set aside, as it broke up (3 starts). Another learned potential relaxed the lowest again. DFT relaxed 4 of the proposed structures.", "reaction": "Mo(PhEt)2(g) → Mo(PhEt)2*", "its_energy_eV": {"covered": {"rev-vdW-DF2": -2.48, "r²SCAN+rVV10": -3.06, "optB88-vdW": -2.4, "RPBE": 0.68, "range": "3.74 eV, 174% of their mean size (0.66 eV without RPBE)", "signs": "differ, but only by RPBE's"}, "clean": {"rev-vdW-DF2": -5.75, "r²SCAN+rVV10": -6.38, "optB88-vdW": -5.53, "RPBE": -2.89}}, "rise_from_the_clean_face_eV": {"rev-vdW-DF2": 3.28, "r²SCAN+rVV10": 3.32, "optB88-vdW": 3.13, "RPBE": 3.57, "range": "0.44 eV, 13% of their mean size (0.19 eV without RPBE)", "signs": "agree"}, "entrance": "PET-MAD pressed the molecule through the layer onto the slab and lifted it off in several ways, and DFT relaxed only the highest point of the lowest one or two, with the height of its centre held and springs that keep its bonds from stretching far, which can raise it. A point whose layer then moved by over 0.8 Å is passed over, so the easiest way in may be lower. It lay 2.9 Å from the slab, and at -0.56 eV against the free molecule in rev-vdW-DF2. So no clear barrier over the gas was seen, but the potential may hide one further in.", "in_rev-vdW-DF2": {"bonded": "Mo to 6 Mo; C to 1 Mo (×4); C to 2 Mo (×2)", "bonded_on_the_clean_face": "Mo to 6 Mo; C to 1 Mo (×4); C to 2 Mo (×5); H to 1 Mo", "bonds_to_the_slab_Å": {"Mo1–Mo(s)": [2.71, 2.75, 2.82, 3.13, 3.14, 3.36], "C9–Mo(s)": [2.25], "C10–Mo(s)": [2.6], "C12–Mo(s)": [2.34], "C14–Mo(s)": [2.4, 2.57], "C16–Mo(s)": [2.14], "C18–Mo(s)": [2.45, 2.48]}, "own_bonds_Å": {"C2–C6": 1.54, "C6–C9": 1.51, "C9–C10": 1.43, "C10–C12": 1.44, "C12–C14": 1.43, "Mo1–C16": 2.53, "C14–C16": 1.48, "Mo1–H17": 2.15, "C9–C18": 1.45, "C16–C18": 1.49, "C20–C24": 1.54, "Mo1–C27": 2.58, "C24–C27": 1.5, "Mo1–C28": 2.42, "C27–C28": 1.43, "Mo1–C30": 2.47, "C28–C30": 1.41, "Mo1–C32": 2.41, "C30–C32": 1.41, "Mo1–C34": 2.37, "C32–C34": 1.43, "Mo1–C36": 2.53, "C27–C36": 1.4, "C34–C36": 1.42}, "bader_charge_e": -0.63, "bader_charges_e": {"Mo1": 0.52, "C2": 0.03, "C6": 0.06, "C9": -0.15, "C10": -0.16, "C12": -0.15, "C14": -0.23, "C16": -0.33, "C18": -0.25, "C20": 0.03, "C24": 0.04, "C27": -0.06, "C28": -0.13, "C30": -0.1, "C32": -0.15, "C34": -0.13, "C36": -0.09}, "work_function_eV": {"the_layer_alone": 4.84, "with_it": 4.01}, "wavenumbers_cm-1": "21 45 58 74 93 100 104 112 121 135 146 158 176 184 200 212 216 246 255 264 279 324 325 351 365 398 457 481 485 510 520 551 584 613 637 698 744 746 758 772 777 796 816 832 854 878 886 901 915 928 933 945 949 978 986 990 1011 1026 1037 1039 1062 1068 1091 1111 1131 1134 1184 1187 1212 1237 1244 1289 1302 1306 1316 1335 1353 1361 1367 1381 1387 1416 1429 1431 1437 1442 1446 1450 1455 1467 1513 2843 2914 2937 2940 2949 2950 2961 2965 2986 3002 3004 3013 3014 3019 3024 3059 3082 3091 3096 3107", "to_the_nearest_spectators_Å": ["H25–O(l) 2.06", "H33–O(l) 2.18", "H29–O(l) 2.39"], "structure_Å": "Mo1 0.00 0.00 0.97; C2 -4.51 2.36 4.52; H3 -3.45 2.08 4.69; H4 -5.13 1.50 4.81; H5 -4.75 3.20 5.19; C6 -4.75 2.74 3.05; H7 -5.80 3.03 2.91; H8 -4.15 3.63 2.79; C9 -4.41 1.61 2.11; C10 -5.30 0.51 1.92; H11 -6.27 0.58 2.43; C12 -4.87 -0.78 1.47; H13 -5.47 -1.66 1.71; C14 -3.51 -0.95 1.04; H15 -3.12 -1.98 1.05; C16 -2.50 0.08 1.36; H17 -1.79 -0.34 2.11; C18 -3.04 1.44 1.63; H19 -2.31 2.15 2.06; C20 0.62 3.42 4.63; H21 0.77 2.72 5.47; H22 0.21 4.36 5.04; H23 1.61 3.65 4.20; C24 -0.33 2.85 3.57; H25 -0.46 3.59 2.77; H26 -1.32 2.68 4.02; C27 0.20 1.55 3.03; C28 1.39 1.54 2.23; H29 1.83 2.49 1.93; C30 2.15 0.35 2.14; H31 3.18 0.43 1.78; C32 1.60 -0.89 2.54; H33 2.21 -1.80 2.53; C34 0.31 -0.91 3.13; H35 -0.11 -1.86 3.47; C36 -0.31 0.32 3.46; H37 -1.23 0.32 4.04; Mo(s) -0.65 -0.93 -1.61; Mo(s) 1.76 0.44 -1.59; Mo(s) -2.57 0.70 -0.68; Mo(s) -0.26 2.08 -0.81; Mo(s) 1.79 -1.77 -0.03; Mo(s) -0.54 -3.15 -0.07; Mo(s) -4.64 2.31 -0.02; Mo(s) -7.04 0.79 0.01; Mo(s) -4.93 -0.58 -0.87; O(l) -1.41 4.70 1.32; O(l) 3.56 -2.20 0.86; O(l) 1.70 4.64 0.90"}, "notes": ["Mo(PhEt)2* is bound differently on the clean face (Mo to 6 Mo; C to 1 Mo (×4); C to 2 Mo (×5); H to 1 Mo), so the two faces' values are of unlike states."], "doubts": ["Some of these results are doubtful; see the notes after them."], "notes_on_the_results": {"doubts": ["Mo(PhEt)2* has a pose 0.37 eV lower in rev-vdW-DF2 that counts as broken, though its Mo–C distance is only 2.87 Å, so its energy depends on where a bond is taken to end.", "Mo(PhEt)2* has a ring that lies on the surface, and holds its Mo by only one carbon, so it's well on the way to splitting.", "In rev-vdW-DF2 2 of 4 starts of Mo(PhEt)2* didn't stay as they were. The lowest of those became Mo(PhEt)* + PhEt*, 0.37 eV below the given state, which may be short-lived.", "Mo(PhEt)2* on the clean face has a ring that lies on the slab, and holds its Mo by only one carbon, so it's well on the way to splitting."]}, "run_times": ["a search for a fragment's layers with the learned potential PET-MAD (139 atoms): 3,742 s on 16 vCPUs (AMD EPYC).", "anneals by molecular dynamics, and relaxations with a learned potential, and not DFT (112 atoms): 107 s on one shared H100.", "relaxations with a learned potential, and not DFT, 2 runs (112 to 149 atoms): 1 s each on one shared H100.", "rev-vdW-DF2 relaxation of a slab in our DFT code, 8 runs (112 to 149 atoms): 113 to 2,191 s each on 16 vCPUs (AMD EPYC, Intel Xeon).", "rev-vdW-DF2 single point on a slab in our DFT code, with a search for lower electronic states, 7 runs (112 to 149 atoms): 52 to 2,101 s each on 16 vCPUs (AMD EPYC, Intel Xeon).", "a search for a fragment's poses with the learned potential PET-MAD (136 atoms): 2,212 s on 16 vCPUs (Intel Xeon).", "a search for a fragment's poses among spectators with the learned potential PET-MAD (149 atoms): 2,863 s on 16 vCPUs (Intel Xeon).", "r²SCAN+rVV10 single point on a slab in our DFT code, with a search for lower electronic states, 4 runs (112 to 149 atoms): 316 to 5,116 s each on 16 vCPUs (AMD EPYC, Intel Xeon).", "optB88-vdW single point on a slab in our DFT code, with a search for lower electronic states, 4 runs (112 to 149 atoms): 69 to 657 s each on 16 vCPUs (AMD EPYC, Intel Xeon).", "RPBE single point on a slab in our DFT code, with a search for lower electronic states, 4 runs (112 to 149 atoms): 57 to 1,580 s each on 16 vCPUs (AMD EPYC, Intel Xeon).", "rev-vdW-DF2 force constants of an adsorbate by finite differences in our DFT code, 7 runs (149 atoms): 966 to 3,911 s each on 16 vCPUs (AMD EPYC, Intel Xeon).", "rev-vdW-DF2 relaxation with a molecule's height held in our DFT code, with the learned potential PET-MAD choosing the steps, 2 runs (149 atoms): 1,015 to 1,445 s each on 16 vCPUs (AMD EPYC)."]}